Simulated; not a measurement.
{"material": "amorphous Si₅₉Mg₂₈Zr₈Y₅ oxynitride with 15% N", "family": "silicate glasses and oxynitrides", "design": {"base": "Si", "second": "Zr", "second_percent": 8, "third": "Mg", "third_percent": 28, "fourth": "Y", "fourth_percent": 5, "nitrogen": 15}, "nominal_atomic_percent": {"Mg": 10.87, "N": 9.18, "O": 52.01, "Si": 22.9, "Y": 1.94, "Zr": 3.1}, "method": "One cell of this glass, which learned potentials quenched from the melt and DFT then relaxed. One cell's values scatter about the glass's. Springs kept the hot anions from pairing. So fast a quench leaves more disorder than a real glass has, and the composition may really crystallise or unmix. VASP then calculated the cells in r²SCAN+rVV10 at one k-point, without spin. A cell counts as relaxed if no force is over 0.15 eV/Å. A learned potential proposes how the ions follow a strain or a field, and directions in which it slides are pinned. That can leave one cell's modulus a fifth too high. The moduli are Voigt's averages, an upper bound. Neighbours are counted within 1.32 times the cation's usual distance to its three nearest anions, and their means are over the cations. The mean bond length averages each kind of bond's median. The formation energy is from the elements' crystals and molecules, whose runs had their own cutoff and k-meshes, with no correction. The electrons' responses are plain r²SCAN's. The spectrum is of independent electrons on a finer mesh, with the empty bands raised by HSE06's shift. Tauc's line is fitted where α is 30,000 to 200,000 per cm, and no gap is given where it ends well below the cells' lowest transitions. The index is at 633 nm, from ε∞ in a finite field, with that spectrum's dispersion.", "check_against_measurements": {"summary": "Against measurements on dense films and bulk glasses of oxides and oxynitrides, this method's mean error, and its root-mean-square error in a change, were: density 1% low and 5% (45 cases); Young's modulus 18% low and 21% (29 cases); index 1% high and 3% (34 cases); dielectric constant κ 3% low and 37% (76 cases); Tauc gap 13% low and 23% (31 cases, and 1 with no value). Over amorphous materials of all sorts, they were 1% high and 2% for 50 bond lengths, and 1% high and 13% for 53 coordination numbers. No formation energy or thermal conductivity was compared.", "properties": {"density": {"bar": "met", "least_change_taken_as_resolved": "12%"}, "Young's modulus": {"bar": "missed, with an error in a change of 21% (23% among films), against a bar of 11% and 64% for predicting no change", "least_change_taken_as_resolved": "26%"}, "refractive index": {"bar": "missed, with an error in a change of 4.1% among films, against a bar of 3.5% and 19% for predicting no change", "least_change_taken_as_resolved": "7%"}, "dielectric constant κ": {"bar": "missed, with an error in a change of 37% (45% among films), against a bar of 15% and 90% for predicting no change", "least_change_taken_as_resolved": "45%"}, "Tauc gap": {"bar": "missed, with an error in a change of 23%, against a bar of 9% and 39% for predicting no change", "least_change_taken_as_resolved": "26%"}, "mean bond length": {"bar": "missed, with an error in a change of 2.7% among films, against a bar of 2% and 22% for predicting no change", "least_change_taken_as_resolved": "4%"}, "mean coordination number": {"bar": "missed, with an error in a change of 13% (15% among films), against a bar of 10% and 69% for predicting no change", "least_change_taken_as_resolved": "17%"}}}, "atoms_in_the_cell": {"Mg": 11, "N": 9, "O": 53, "Si": 23, "Y": 1, "Zr": 4}, "density_g_per_cm3": 3.178, "youngs_modulus_gpa": 109.205, "mean_coordination": 4.436, "mean_bond_length_angstrom": 1.857, "formation_energy_ev_per_atom": -2.777, "static_dielectric_constant": 8.746, "refractive_index": 1.732, "tauc_gap_ev": 4.29, "bulk_modulus_gpa": 65.98, "shear_modulus_gpa": 44.605, "electronic_dielectric_constant": 2.938, "hse06_gap_between_levels_at_gamma_ev": 4.72, "failures": [], "structure_from_the_learned_potential": {"cubic_cell_side_angstrom": 10.722, "positions_angstrom": {"Mg": [[7.821, 0.186, 3.835], [0.792, 4.175, 4.63], [5.394, 0.085, 7.136], [5.194, 5.484, 4.306], [3.979, 3.257, 5.782], [8.914, 3.396, 3.537], [7.462, 6.693, 2.7], [7.22, 8.651, 8.253], [1.891, 9.473, 2.311], [8.979, 6.42, 9.138], [9.803, 9.101, 10.563]], "N": [[4.179, 7.289, 4.321], [4.283, 6.455, 8.579], [3.406, 9.265, 9.546], [9.723, 10.245, 4.14], [0.793, 9.83, 8.362], [2.193, 2.322, 1.802], [0.304, 6.905, 8.495], [5.657, 5.572, 2.289], [1.001, 8.203, 3.825]], "O": [[6.07, 10.125, 4.226], [9.158, 8.533, 8.676], [2.409, 2.932, 4.61], [7.405, 8.426, 6.268], [4.897, 0.72, 8.921], [0.981, 9.318, 0.394], [5.194, 8.795, 7.569], [0.18, 4.202, 1.852], [9.563, 4.371, 5.079], [3.342, 2.746, 9.986], [8.665, 5.17, 2.557], [8.967, 0.119, 10.105], [4.072, 1.304, 3.59], [1.535, 1.85, 7.925], [6.34, 8.387, 2.317], [5.027, 7.212, 0.192], [7.635, 2.076, 4.452], [1.918, 0.709, 10.143], [10.512, 8.516, 6.232], [10.633, 6.735, 1.726], [2.784, 7.963, 7.031], [3.851, 9.56, 2.745], [6.765, 6.625, 4.702], [4.081, 10.085, 5.485], [4.344, 3.82, 7.687], [5.801, 4.716, 10.305], [1.67, 5.68, 3.626], [6.04, 9.693, 10.609], [0.944, 5.679, 6.096], [7.745, 2.073, 9.39], [2.045, 4.799, 8.241], [3.549, 5.384, 6.033], [10.03, 1.875, 1.404], [7.463, 0.092, 1.792], [4.696, 3.177, 1.397], [7.296, 10.623, 7.913], [6.973, 6.813, 9.076], [2.465, 7.424, 1.789], [0.778, 3.008, 10.289], [8.505, 6.112, 6.714], [5.658, 3.769, 4.904], [10.083, 4.445, 7.753], [7.666, 3.573, 6.734], [10.521, 2.256, 4.031], [9.066, 7.57, 4.346], [4.213, 0.67, 0.673], [9.246, 5.315, 10.658], [1.572, 0.466, 3.532], [8.317, 8.421, 0.806], [5.734, 1.882, 6.539], [9.702, 1.091, 7.755], [0.756, 0.541, 5.919], [7.19, 3.216, 1.302]], "Si": [[5.594, 6.304, 9.731], [10.27, 8.706, 4.596], [0.14, 0.736, 4.413], [8.044, 7.142, 5.549], [1.881, 2.177, 9.458], [1.767, 9.847, 9.799], [4.632, 10.408, 10.14], [3.602, 2.185, 0.819], [6.72, 2.779, 5.586], [0.635, 2.814, 1.185], [3.531, 5.209, 7.672], [9.784, 5.366, 1.405], [5.901, 4.277, 1.266], [8.426, 0.715, 8.675], [2.52, 1.835, 3.437], [8.99, 4.534, 6.537], [1.202, 6.905, 2.677], [7.046, 9.299, 1.171], [4.472, 10.482, 3.926], [0.669, 5.51, 7.698], [0.512, 0.605, 7.489], [3.829, 8.116, 8.26], [10.603, 8.389, 7.868]], "Y": [[5.696, 2.756, 8.83]], "Zr": [[8.239, 1.621, 0.666], [4.485, 7.409, 2.107], [2.308, 7.034, 5.277], [5.435, 8.413, 5.416]]}}, "structure_relaxed_by_dft": {"cubic_cell_side_angstrom": 10.694, "positions_angstrom": {"Mg": [[7.794, 0.182, 3.843], [0.786, 4.158, 4.619], [5.388, 0.079, 7.121], [5.151, 5.46, 4.306], [3.978, 3.199, 5.779], [8.882, 3.403, 3.525], [7.423, 6.695, 2.71], [7.204, 8.645, 8.24], [1.884, 9.453, 2.286], [8.951, 6.421, 9.113], [9.772, 9.072, 10.552]], "N": [[4.155, 7.276, 4.311], [4.281, 6.426, 8.555], [3.389, 9.237, 9.534], [9.698, 10.219, 4.118], [0.802, 9.814, 8.322], [2.201, 2.353, 1.797], [0.302, 6.885, 8.477], [5.628, 5.557, 2.291], [0.987, 8.177, 3.793]], "O": [[6.05, 10.096, 4.232], [9.136, 8.521, 8.653], [2.399, 2.925, 4.615], [7.382, 8.417, 6.256], [4.887, 0.715, 8.9], [0.967, 9.312, 0.394], [5.188, 8.778, 7.58], [0.132, 4.177, 1.851], [9.526, 4.352, 5.074], [3.349, 2.752, 9.954], [8.625, 5.186, 2.566], [8.945, 0.11, 10.075], [4.072, 1.314, 3.583], [1.547, 1.863, 7.882], [6.309, 8.375, 2.331], [5.032, 7.204, 0.191], [7.63, 2.065, 4.449], [1.904, 0.729, 10.107], [10.497, 8.479, 6.207], [10.603, 6.715, 1.691], [2.786, 7.938, 7.01], [3.831, 9.541, 2.735], [6.73, 6.596, 4.711], [4.056, 10.059, 5.483], [4.346, 3.798, 7.661], [5.808, 4.701, 10.278], [1.662, 5.656, 3.601], [6.032, 9.675, 10.582], [0.936, 5.648, 6.084], [7.736, 2.079, 9.374], [2.046, 4.769, 8.227], [3.531, 5.365, 6.007], [10.047, 1.812, 1.387], [7.455, 0.08, 1.802], [4.737, 3.136, 1.375], [7.284, 10.606, 7.88], [6.964, 6.808, 9.046], [2.454, 7.408, 1.755], [0.782, 3.03, 10.254], [8.484, 6.095, 6.712], [5.64, 3.755, 4.892], [10.059, 4.412, 7.745], [7.631, 3.555, 6.739], [10.504, 2.267, 4.001], [9.027, 7.552, 4.331], [4.193, 0.658, 0.68], [9.185, 5.294, 10.621], [1.572, 0.466, 3.502], [8.283, 8.374, 0.806], [5.704, 1.864, 6.513], [9.687, 1.111, 7.724], [0.763, 0.54, 5.884], [7.218, 3.221, 1.322]], "Si": [[5.591, 6.283, 9.704], [10.24, 8.684, 4.573], [0.138, 0.74, 4.382], [8.016, 7.122, 5.544], [1.884, 2.2, 9.418], [1.756, 9.836, 9.769], [4.613, 10.377, 10.116], [3.604, 2.182, 0.813], [6.699, 2.763, 5.575], [0.639, 2.807, 1.177], [3.529, 5.184, 7.646], [9.731, 5.355, 1.396], [5.911, 4.267, 1.269], [8.413, 0.726, 8.648], [2.516, 1.843, 3.426], [8.96, 4.51, 6.537], [1.196, 6.882, 2.649], [7.021, 9.274, 1.177], [4.456, 10.458, 3.92], [0.666, 5.483, 7.691], [0.524, 0.614, 7.455], [3.821, 8.089, 8.256], [10.582, 8.369, 7.846]], "Y": [[5.691, 2.748, 8.82]], "Zr": [[8.239, 1.605, 0.675], [4.465, 7.389, 2.098], [2.281, 7.019, 5.264], [5.401, 8.383, 5.426]]}}, "run_times": ["melt and quench on the learned potential PET-MAD-S 1.6 (with VASP's single points, to correct its pressure), 6 runs (98 to 103 atoms): 5,332 to 7,628 s each on 4 vCPUs (AMD EPYC).", "r²SCAN+rVV10 relaxation in VASP, 6 runs (98 to 103 atoms): 215 to 417 s each on 16 vCPUs (AMD EPYC, Intel Xeon).", "r²SCAN response to a field in VASP, 4 runs (98 to 103 atoms): 1,210 to 3,210 s each on 16 vCPUs (AMD EPYC).", "r²SCAN+rVV10 force constants in VASP, 4 runs (98 to 103 atoms): 590 to 845 s each on 16 vCPUs (AMD EPYC, Intel Xeon).", "r²SCAN+rVV10 elastic constants in VASP, 6 runs (98 to 103 atoms): 575 to 919 s each on 16 vCPUs (AMD EPYC).", "HSE06 levels in VASP, 4 runs (98 to 103 atoms): 138 to 274 s each on 16 vCPUs (AMD EPYC, Intel Xeon).", "r²SCAN optical spectrum in VASP, 4 runs (98 to 103 atoms): 423 to 768 s each on 16 vCPUs (AMD EPYC, Intel Xeon).", "r²SCAN response to a field in VASP (again, by damped steps, as the Born charges had missed their sum rule) (103 atoms): 2,759 s on 16 vCPUs (AMD EPYC)."]}